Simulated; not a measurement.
{"formula": "Y3HfAl8", "space_group": "R3m", "property": "optical response and colour of a metal", "method": {"name": "r²SCAN", "program": "dft", "known_error": "In our tests on 21 metals, its reflectance near 633 nm missed the measured one by 4 percentage points in the median, but by 19 to 28 in copper, TiN and AuAl₂, and in an earlier test by 38 in VN."}, "notes": ["The spectrum is that of independent particles, without local fields or spin–orbit coupling. The free electrons' damping isn't calculated, but taken as 0.1 eV. The transitions between bands are smeared by 0.1 eV, and their lifetimes, which would smooth peaks and dips, are left out.", "A reflectance is a flat surface's at normal incidence, and the colour is that of its mirror reflection in daylight. They and ε are means over polarisations. The film is free-standing and has that mean ε, and the sunlight is AM1.5G. The sphere is far smaller than the wavelength, and a value for a range is a mean over photon energy.", "The lowest plasmon is taken as the first energy at which ε₁ rises through zero with an ε₂ under 2, or under 5 if that zero is sharp. The strongest peak of energy loss can lie far higher. Over 8 eV ε₁ often grazes zero, so the plasmon can be many eV wide, and another zero could have counted. Its energy hasn't been tested against measurement."], "values": {"unscreened_plasma_energy_of_free_electrons_eV": 3.06, "least_unscreened_plasma_energy_over_polarisations_eV": 2.62, "polarisation_of_plasmon_and_onset": "across c", "lowest_plasmon_eV": 14.97, "interband_onset_eV": null, "reflectance_percent": {"450 nm": 58, "550 nm": 63, "633 nm": 61, "650 nm": 60}, "permittivity_at_633_nm": {"ε1": 5.3, "ε2": 37}, "interband_ε2": {"0.5 eV": 36, "0.75 eV": 31, "1 eV": 29, "1.25 eV": 29, "1.5 eV": 37, "2 eV": 38, "3 eV": 16, "5 eV": 8.0}, "colour_CIELAB": {"L*": 83, "a*": -2, "b*": 4, "C*": 5}, "sunlight_absorbed_by_an_opaque_piece_percent": 41, "daylight_through_a_10_nm_film_percent": 14, "width_of_hyperbolic_range_eV": 0.0, "absorption_of_a_small_sphere_in_water_um2_per_um3": {"400 to 700 nm": 12, "700 to 1350 nm": 3.4}, "mean_interband_ε2_from_800_to_2500_nm": 31}, "structure": {"cell": {"a": 5.473, "c": 26.859}, "sites": [["Y", "3a", 0, 0, 0], ["Y", "3a", 0, 0, 0.1257], ["Y", "3a", 0, 0, 0.5016], ["Hf", "3a", 0, 0, 0.6258], ["Al", "3a", 0, 0, 0.3129], ["Al", "3a", 0, 0, 0.8134], ["Al", "9b", 0.1664, 0.8336, 0.8984], ["Al", "9b", 0.1677, 0.8323, 0.3946]], "relaxed_in": "r²SCAN", "starting_structure": "a calculated one from the Alexandria database"}, "ground_state": {"method": "r²SCAN", "program": "dft", "energy_above_hull_meV_per_atom": 26, "magnetic_order": "none"}, "notes_on_the_results": {"notes": ["The free electrons' plasma energy is 3.06 eV (3.3 across c and 2.6 along c). The plasmon is given for light polarised across c, where the crystal conducts best. That polarisation's ε₁ first rises through zero at 0.64 eV, but with an ε₂ of 36 that is too damped to count as a plasmon. The lowest zero that is sharp, or has little loss, is the plasmon at 14.97 eV.", "Up to 8 eV, the mean ε₂ of the transitions between bands has a local peak of 38 at 2.0 eV. For light polarised across c, the ε₂ of the transitions between bands is already over 1 at 0.3 eV, the lowest energy that is looked at, so no onset is given. A clear window, in which it stays under 1 just above the plasmon, is looked for only where the plasmon lies under 5 eV.", "The absorption of a small sphere of it in water has no strong, clear peak between 0.5 and 5 eV, but rises to 54 μm² per μm³ by 5 eV. The sphere's plasmon needs ε₁ near −3.5 and a small ε₂.", "From 0.59 eV to 0.64 eV, ε₁ is negative for one polarisation and positive for another. But to count as hyperbolic it has to be larger in size than ε₂ in both, and no such range is 0.05 eV wide. Within that stretch it comes nearest at 0.61 eV, where ε is −2.9 + 37i across c and 2.7 + 38i along c."]}, "run_times": {"this_property": ["r²SCAN single point with independent-particle optics (12 atoms, 256 k-points, 131 bands, k·p interpolation between the k-points): 95 s on 4 vCPUs (AMD EPYC)."]}}